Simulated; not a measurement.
{"material": "amorphous Si₉₄La₆ oxide", "family": "silicate glasses and oxynitrides", "design": {"base": "Si", "second": "La", "second_percent": 6, "third": null, "third_percent": 0, "fourth": null, "fourth_percent": 0, "nitrogen": 0}, "nominal_atomic_percent": {"La": 2.02, "O": 66.33, "Si": 31.65}, "method": "One cell of this glass, which learned potentials quenched from the melt and DFT then relaxed. One cell's values scatter about the glass's. Springs kept the hot anions from pairing. So fast a quench leaves more disorder than a real glass has, and the composition may really crystallise or unmix. VASP then calculated the cells in r²SCAN+rVV10 at one k-point, without spin. A cell counts as relaxed if no force is over 0.15 eV/Å. A learned potential proposes how the ions follow a strain or a field, and directions in which it slides are pinned. That can leave one cell's modulus a fifth too high. The moduli are Voigt's averages, an upper bound. Neighbours are counted within 1.32 times the cation's usual distance to its three nearest anions, and their means are over the cations. The mean bond length averages each kind of bond's median. The formation energy is from the elements' crystals and molecules, whose runs had their own cutoff and k-meshes, with no correction. The electrons' responses are plain r²SCAN's. The spectrum is of independent electrons on a finer mesh, with the empty bands raised by HSE06's shift. Tauc's line is fitted where α is 30,000 to 200,000 per cm, and no gap is given where it ends well below the cells' lowest transitions. The index is at 633 nm, from ε∞ in a finite field, with that spectrum's dispersion.", "check_against_measurements": {"summary": "Against measurements on dense films and bulk glasses of oxides and oxynitrides, this method's mean error, and its root-mean-square error in a change, were: density 1% low and 5% (45 cases); Young's modulus 18% low and 21% (29 cases); index 1% high and 3% (34 cases); dielectric constant κ 3% low and 37% (76 cases); Tauc gap 13% low and 23% (31 cases, and 1 with no value). Over amorphous materials of all sorts, they were 1% high and 2% for 50 bond lengths, and 1% high and 13% for 53 coordination numbers. No formation energy or thermal conductivity was compared.", "properties": {"density": {"bar": "met", "least_change_taken_as_resolved": "12%"}, "Young's modulus": {"bar": "missed, with an error in a change of 21% (23% among films), against a bar of 11% and 64% for predicting no change", "least_change_taken_as_resolved": "26%"}, "refractive index": {"bar": "missed, with an error in a change of 4.1% among films, against a bar of 3.5% and 19% for predicting no change", "least_change_taken_as_resolved": "7%"}, "dielectric constant κ": {"bar": "missed, with an error in a change of 37% (45% among films), against a bar of 15% and 90% for predicting no change", "least_change_taken_as_resolved": "57%"}, "Tauc gap": {"bar": "missed, with an error in a change of 23%, against a bar of 9% and 39% for predicting no change", "least_change_taken_as_resolved": "26%"}, "mean bond length": {"bar": "missed, with an error in a change of 2.7% among films, against a bar of 2% and 22% for predicting no change", "least_change_taken_as_resolved": "4%"}, "mean coordination number": {"bar": "missed, with an error in a change of 13% (15% among films), against a bar of 10% and 69% for predicting no change", "least_change_taken_as_resolved": "17%"}}}, "atoms_in_the_cell": {"La": 2, "O": 67, "Si": 32}, "density_g_per_cm3": 2.517, "youngs_modulus_gpa": 69.982, "mean_coordination": 4.088, "mean_bond_length_angstrom": 1.679, "formation_energy_ev_per_atom": -3.014, "bulk_modulus_gpa": 41.081, "shear_modulus_gpa": 28.773, "failures": [], "structure_from_the_learned_potential": {"cubic_cell_side_angstrom": 11.4, "positions_angstrom": {"La": [[7.308, 5.113, 5.801], [1.343, 8.391, 11.266]], "O": [[0.039, 6.54, 8.691], [11.018, 6.928, 11.249], [6.61, 8.387, 1.876], [8.875, 2.828, 8.29], [6.242, 0.736, 5.049], [5.012, 0.099, 9.519], [4.555, 3.434, 1.866], [4.699, 6.097, 5.977], [4.082, 8.048, 7.446], [6.428, 3.106, 3.813], [8.23, 1.331, 3.264], [6.859, 5.645, 9.751], [9.451, 0.688, 1.032], [10.764, 4.599, 4.997], [8.441, 8.859, 3.773], [10.656, 0.377, 3.43], [2.443, 1.025, 9.289], [8.82, 5.195, 7.293], [2.101, 7.487, 1.786], [7.182, 0.844, 11.01], [1.679, 1.387, 4.016], [10.399, 2.72, 2.384], [2.371, 7.002, 9.843], [8.963, 7.221, 9.725], [9.299, 0.515, 7.195], [8.19, 2.434, 5.672], [3.496, 7.452, 4.032], [6.983, 9.971, 6.469], [6.226, 7.357, 4.286], [5.059, 5.25, 3.603], [5.86, 3.58, 6.496], [10.858, 5.264, 2.448], [1.521, 4.443, 9.526], [1.458, 9.125, 3.746], [11.117, 3.834, 7.46], [10.768, 8.806, 5.306], [1.101, 10.711, 10.883], [2.648, 2.974, 11.399], [6.839, 1.365, 7.643], [0.346, 3.963, 0.444], [8.477, 7.851, 6.15], [9.658, 6.671, 4.213], [1.484, 3.678, 2.874], [4.682, 5.642, 8.522], [0.427, 1.972, 10.235], [8.157, 9.923, 0.368], [4.425, 10.168, 5.821], [6.599, 8.062, 10.739], [7.015, 7.924, 8.203], [1.673, 3.56, 5.556], [5.731, 3.25, 9.034], [9.189, 9.565, 8.02], [4.798, 4.428, 10.981], [3.197, 10.442, 8.018], [4.273, 1.563, 7.51], [5.57, 10.351, 0.373], [6.087, 9.929, 3.904], [3.774, 2.984, 4.235], [9.316, 11.394, 9.88], [0.985, 6.604, 4.129], [0.063, 11.244, 8.545], [2.35, 5.958, 7.445], [4.82, 1.631, 0.173], [1.977, 8.944, 6.255], [10.996, 2.034, 5.495], [9.925, 4.787, 9.714], [0.619, 11.003, 5.523]], "Si": [[5.512, 4.755, 9.576], [8.328, 1.781, 7.211], [7.371, 7.18, 9.624], [2.009, 7.633, 3.335], [10.999, 5.8, 3.945], [7.915, 8.894, 7.27], [5.927, 10.569, 5.378], [9.707, 4.217, 8.22], [2.174, 2.922, 4.142], [8.549, 0.022, 11.278], [4.764, 6.594, 4.43], [0.266, 0.857, 4.606], [0.857, 9.453, 5.21], [6.868, 8.622, 3.432], [10.343, 6.375, 9.933], [5.627, 0.391, 10.975], [9.869, 11.008, 8.418], [0.098, 3.857, 2.001], [7.256, 1.84, 4.441], [1.242, 3.323, 10.661], [5.627, 2.465, 7.616], [9.675, 1.284, 2.503], [3.889, 6.442, 7.387], [3.42, 9.387, 6.852], [3.742, 0.45, 8.576], [0.983, 0.47, 9.808], [4.201, 3.115, 0.338], [0.101, 3.518, 5.943], [1.576, 5.976, 8.916], [6.715, 9.189, 0.473], [9.402, 8.12, 4.851], [4.947, 3.656, 3.372]]}}, "structure_relaxed_by_dft": {"cubic_cell_side_angstrom": 11.404, "positions_angstrom": {"La": [[7.331, 5.099, 5.754], [1.354, 8.409, 11.281]], "O": [[0.021, 6.537, 8.66], [11.029, 6.936, 11.225], [6.637, 8.401, 1.876], [8.865, 2.825, 8.297], [6.243, 0.735, 5.05], [5.021, 0.124, 9.529], [4.538, 3.461, 1.875], [4.712, 6.115, 5.995], [4.079, 8.05, 7.474], [6.428, 3.086, 3.799], [8.245, 1.325, 3.266], [6.856, 5.658, 9.743], [9.466, 0.684, 1.034], [10.769, 4.585, 5.008], [8.455, 8.859, 3.789], [10.661, 0.344, 3.436], [2.445, 1.019, 9.303], [8.811, 5.185, 7.282], [2.105, 7.482, 1.795], [7.2, 0.855, 11.006], [1.676, 1.382, 4.017], [10.43, 2.699, 2.41], [2.352, 7.022, 9.815], [8.959, 7.226, 9.707], [9.296, 0.518, 7.184], [8.192, 2.436, 5.668], [3.496, 7.437, 4.039], [6.989, 9.98, 6.464], [6.234, 7.366, 4.288], [5.09, 5.243, 3.641], [5.864, 3.592, 6.476], [10.841, 5.247, 2.464], [1.506, 4.456, 9.522], [1.456, 9.112, 3.77], [11.109, 3.816, 7.472], [10.771, 8.795, 5.334], [1.06, 10.73, 10.884], [2.65, 2.976, 11.386], [6.829, 1.371, 7.633], [0.349, 3.953, 0.453], [8.469, 7.843, 6.166], [9.657, 6.662, 4.233], [1.491, 3.689, 2.889], [4.66, 5.641, 8.538], [0.422, 1.988, 10.215], [8.175, 9.931, 0.341], [4.427, 10.148, 5.81], [6.595, 8.066, 10.751], [6.999, 7.967, 8.224], [1.674, 3.546, 5.575], [5.741, 3.263, 9.023], [9.196, 9.575, 8.017], [4.804, 4.432, 10.986], [3.224, 10.461, 8.015], [4.265, 1.583, 7.512], [5.589, 10.372, 0.379], [6.1, 9.941, 3.896], [3.777, 2.984, 4.244], [9.339, 0.008, 9.873], [0.986, 6.588, 4.137], [0.069, 11.268, 8.522], [2.343, 5.951, 7.43], [4.834, 1.647, 0.193], [1.976, 8.939, 6.286], [10.996, 2.022, 5.493], [9.917, 4.797, 9.712], [0.623, 10.996, 5.538]], "Si": [[5.512, 4.761, 9.579], [8.322, 1.784, 7.209], [7.364, 7.195, 9.624], [2.008, 7.624, 3.348], [10.999, 5.789, 3.96], [7.913, 8.905, 7.274], [5.925, 10.571, 5.375], [9.697, 4.214, 8.221], [2.175, 2.916, 4.155], [8.57, 0.033, 11.27], [4.775, 6.6, 4.445], [0.266, 0.84, 4.61], [0.856, 9.442, 5.237], [6.882, 8.63, 3.435], [10.341, 6.385, 9.913], [5.642, 0.411, 10.985], [9.878, 11.02, 8.405], [0.104, 3.85, 2.012], [7.262, 1.831, 4.437], [1.238, 3.333, 10.659], [5.624, 2.482, 7.603], [9.693, 1.268, 2.511], [3.885, 6.445, 7.396], [3.427, 9.387, 6.863], [3.75, 0.466, 8.582], [0.972, 0.482, 9.798], [4.197, 3.127, 0.345], [0.099, 3.501, 5.956], [1.56, 5.983, 8.897], [6.73, 9.202, 0.471], [9.405, 8.113, 4.873], [4.949, 3.654, 3.381]]}}, "run_times": ["melt and quench on the learned potential PET-MAD-S 1.6, 6 runs (101 atoms): 3,214 to 5,083 s each on 4 vCPUs (AMD EPYC, Intel Xeon).", "r²SCAN+rVV10 relaxation in VASP, 6 runs (101 atoms): 247 to 769 s each on 16 vCPUs (AMD EPYC, Intel Xeon).", "r²SCAN response to a field in VASP, 4 runs (101 atoms): 1,118 to 2,507 s each on 16 vCPUs (AMD EPYC, Intel Xeon).", "r²SCAN+rVV10 force constants in VASP, 4 runs (101 atoms): 658 to 1,329 s each on 16 vCPUs (AMD EPYC, Intel Xeon).", "r²SCAN+rVV10 elastic constants in VASP, 6 runs (101 atoms): 720 to 1,443 s each on 16 vCPUs (AMD EPYC, Intel Xeon).", "HSE06 levels in VASP, 4 runs (101 atoms): 160 to 276 s each on 16 vCPUs (AMD EPYC, Intel Xeon).", "r²SCAN optical spectrum in VASP, 4 runs (101 atoms): 539 to 1,358 s each on 16 vCPUs (AMD EPYC, Intel Xeon).", "r²SCAN response to a field in VASP (again, by damped steps, as the Born charges had missed their sum rule), 2 runs (101 atoms): 1,248 to 1,991 s each on 16 vCPUs (AMD EPYC)."]}